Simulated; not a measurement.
{"formula": "RbKMnSe2S", "space_group": "C2/m", "property": "magnetic ground state among collinear orders", "method": {"name": "r²SCAN+rVV10", "program": "dft", "known_error": "On insulators without a U in our tests, it told rightly whether a magnet has a net moment or is an antiferromagnet in 124 of 135, missed measured ordered moments by 0.4 μB on average, and gave an order to 9 of 22 that really have none. Its competing phases and elements may have used any of our builds. Put on one zero, their energies agreed within 0.13 meV per atom in nine of ten, but about one magnetic run in fifty ended in another state."}, "notes": ["The moments are spins alone, and a site's is that within a sphere whose radius is about 0.4 of its atom's shortest bond.", "A label such as Se1 counts that element's sites, in the structure's order.", "Without a U, the gap in r²SCAN+rVV10 of a compound with moments on an open d shell can be several times too narrow."], "caution": "Some of these results are doubtful; see the notes after them.", "structure": {"cell": {"a": 12.907, "b": 6.78, "c": 9.5, "beta": 121.18}, "sites": [["Rb", "4i", 0.1989, 0, 0.832], ["K", "4i", 0.4135, 0, 0.6442], ["Mn", "4i", 0.1059, 0, 0.1695], ["Se", "4i", 0.1156, 0, 0.4144], ["Se", "4i", 0.3054, 0, 0.2498], ["S", "4g", 0, 0.2432, 0]], "relaxed_in": "r²SCAN+rVV10", "starting_structure": "a calculated one from the Open Quantum Materials Database"}, "values": {"magnetic_order": "antiferromagnetic", "kind_of_order_is_decided_in_this_method": true, "net_moment_μB_per_formula_unit": 0.0, "site_moments_μB": {"Mn": [2.75, -2.75], "Se1": [0.08, -0.08], "Se2": [0.05, -0.05]}, "list_of_orders": [{"order": "the ground state's order (spins opposed in all of the Mn–Mn pairs at 2.95 Å, none at 6.36 Å and none at 6.95 Å)", "energy_meV_per_magnetic_atom": -58}, {"order": "spins opposed in all of the Mn–Mn pairs at 2.95 Å, none at 6.36 Å and all at 6.95 Å", "energy_meV_per_magnetic_atom": -57}, {"order": "spins opposed in all of the Mn–Mn pairs at 2.95 Å, all at 6.36 Å and all at 6.95 Å", "energy_meV_per_magnetic_atom": -46}, {"order": "parallel spins", "energy_meV_per_magnetic_atom": 0}]}, "ground_state": {"method": "r²SCAN+rVV10", "program": "dft", "energy_above_hull_meV_per_atom": 117}, "notes_on_the_results": {"notes": ["By their coarse meshes of k-points, the list's energies can be several meV off.", "The crystal's relaxation began in space group P-1 with 12 atoms in the primitive cell, and ended within 0.03 Å of the higher symmetry of space group C2/m.", "Spins are opposed in all of the Mn–Mn pairs at 2.95 Å. The spins form alternating (101) layers, 2.7 Å apart.", "This is the lowest state found from 29 collinear starts. The list's distances and energies, per Mn, are from rougher runs with fewer k-points, on one structure close to the final one. With the two compared states relaxed and with the full k-points, this state lies 31 meV per Mn below parallel spins. The list leaves out further states, from +4.8 up. In the list, the state at 0 is a metal."]}}